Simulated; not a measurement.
{"formula": "Sr(NH3)2Cl2", "space_group": "C2/m", "property": "electric field gradients and quadrupole couplings", "method": {"name": "r²SCAN+rVV10", "program": "dft", "known_error": "In our tests on 74 crystals, 83 quadrupole couplings of various elements lay typically 10% from the measured ones, and within 25% four times in five, though small ones can be far off."}, "notes": ["The gradients are for atoms at rest. Vzz is the tensor's principal value of largest size. A coupling is the size of eQVzz/h, for the isotope's tabulated quadrupole moment Q (Stone, IAEA, INDC(NDS)-0833, 2021). A site's number counts its element's sites in the structure's order.", "Our tests had no ²H, and no ¹⁴N in a molecule. Where water or a CH₃, NH₃ or NH₄ group turns, a measured coupling is an average, and can be far smaller.", "The remaining notes are on the crystal's structure and ground state.", "The gap in r²SCAN+rVV10 is typically 20 to 30% too narrow, by our tests."], "values": {"sites": {"Sr": {"Vzz_1e21_V_per_m2": -6.3, "asymmetry": 0.61, "isotope": "87Sr", "quadrupole_coupling_size_MHz": 46.5, "highest_NQR_line_MHz": 7.51}, "N": {"Vzz_1e21_V_per_m2": -7.17, "asymmetry": 0.04, "isotope": "14N", "quadrupole_coupling_size_MHz": 3.54, "highest_NQR_line_MHz": 2.69}, "H1": {"Vzz_1e21_V_per_m2": 3.44, "asymmetry": 0.1, "isotope": "2H", "quadrupole_coupling_size_MHz": 0.238, "highest_NQR_line_MHz": 0.184}, "H2": {"Vzz_1e21_V_per_m2": 3.52, "asymmetry": 0.11, "isotope": "2H", "quadrupole_coupling_size_MHz": 0.243, "highest_NQR_line_MHz": 0.189}, "Cl": {"Vzz_1e21_V_per_m2": -1.77, "asymmetry": 0.16, "Vzz_axis": "at 56° to the line to its nearest atom, an H", "isotope": "35Cl", "quadrupole_coupling_size_MHz": 3.5, "highest_NQR_line_MHz": 1.76}}}, "structure": {"cell": {"a": 12.945, "b": 4.345, "c": 5.982, "beta": 94.23}, "sites": [["Sr", "2a", 0, 0, 0], ["N", "4i", 0.1386, 0, 0.3475], ["H", "4i", 0.2117, 0, 0.2946], ["H", "8j", 0.1338, 0.1856, 0.4503], ["Cl", "4i", 0.3921, 0, 0.2009]], "relaxed_in": "r²SCAN+rVV10", "starting_structure": "a calculated one from the Alexandria database"}, "ground_state": {"method": "r²SCAN+rVV10", "program": "dft", "energy_above_hull_meV_per_atom": 0, "magnetic_order": "none"}, "notes_on_the_results": {"notes": ["By Löwdin's projections, Cl's p orbital along the axis of Vzz holds 1.89 electrons, and the two across it 1.85 each on average. These counts move charge from anions to cations, so they compare only between sites with like neighbours, and to about 0.03 electron. In our tests an imbalance of under 0.2 electron followed the gradient poorly.", "The remaining notes are on the crystal's structure and ground state.", "The crystal's relaxation began in space group P-1 with 11 atoms in the primitive cell, and ended within 0.03 Å of the higher symmetry of space group C2/m."]}, "run_times": {"this_property": ["r²SCAN+rVV10 single point with electric field gradients (11 atoms, 270 k-points): 7 s on 16 vCPUs (Intel Xeon).", "r²SCAN+rVV10 single point (11 atoms, 270 k-points): 20 s on 16 vCPUs (Intel Xeon).", "Together these used 7.2 vCPU-minutes."]}}